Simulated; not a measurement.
{"formula": "AgCuAl2O4", "space_group": "P-6m2", "property": "Seebeck coefficient against doping and temperature", "of": {"carriers": "holes"}, "method": {"name": "Boltzmann equation at a constant relaxation time, on r²SCAN's bands with spin–orbit coupling", "program": "The DFT code and BoltzTraP2 26.3.1", "known_error": "In our only tests with gaps over 1 eV in r²SCAN, on three oxides and TiCoSb, whose gaps reach 2.2 eV, it fell short of all 14 measured coefficients, typically by a third. Our checks add no k-points between the lines that a note describes, so a value can occasionally be off by several times what they show, above all where many bands cross near an edge, as in a supercell."}, "notes": ["Each mass is that of one parabolic band with as many holes and the same conductivity or Seebeck coefficient. Those are of the holes alone, and count the undoped crystal's own among them.", "While one sign of carrier conducts, the coefficient depends on how the relaxation time changes with energy, and not on its length. The second set of values has scattering in proportion to the density of states, which in doped crystals missed measurements by more, nearly always falling short, and sometimes had the wrong sign.", "Doping only moves the Fermi level in the static crystal's bands, which is crude at 10²¹ per cm³. Phonon drag and polarons are left out, and whether the crystal can be so doped or so heated isn't calculated.", "The remaining notes are on the crystal's structure and ground state.", "r²SCAN binds monovalent Cu in oxides too weakly against divalent Cu and the metal, by about 0.1 eV for each Cu atom in our test against measurement. So it makes Cu₂O unstable against CuO and Cu, though the real one is stable.", "r²SCAN puts Cu's and Ag's filled d levels too high, so such a compound's gap is typically 0.8 to 1.5 eV too narrow, and can close."], "caution": "Some of these results are doubtful; see the notes after them.", "values": {"net_doping_per_cm3": [1e+18, 1e+19, 1e+20, 1e+21], "seebeck_coefficient_microvolt_per_K": {"300 K": [814, 615, 416, 210], "600 K": [836, 637, 438, 234], "900 K": [688, 647, 450, 247]}, "seebeck_coefficient_with_scattering_by_density_of_states_microvolt_per_K": {"300 K": [858, 659, 461, 257], "600 K": [885, 687, 488, 283], "900 K": [142, 683, 498, 295]}, "seebeck_coefficient_by_axis_microvolt_per_K": {"a": {"300 K": [815, 617, 418, 212], "600 K": [837, 638, 439, 235], "900 K": [778, 649, 451, 248]}, "c": {"300 K": [694, 496, 296, 83], "600 K": [716, 521, 322, 110], "900 K": [-802, 283, 336, 130]}}, "conductivity_over_relaxation_time_1e18_per_ohm_m_s": {"300 K": [0.0082, 0.082, 0.82, 8.7], "600 K": [0.0093, 0.093, 0.93, 9.5], "900 K": [0.011, 0.097, 0.97, 9.8]}, "conductivity_over_relaxation_time_by_axis_1e18_per_ohm_m_s": {"a": {"300 K": [0.012, 0.12, 1.2, 13], "600 K": [0.014, 0.14, 1.4, 14], "900 K": [0.016, 0.14, 1.4, 15]}, "c": {"300 K": [0.00037, 0.0037, 0.036, 0.25], "600 K": [0.00016, 0.0016, 0.016, 0.12], "900 K": [0.0019, 0.0012, 0.0098, 0.078]}}, "undoped_seebeck_coefficient_microvolt_per_K": {"600 K": -487, "900 K": -243}, "undoped_seebeck_coefficient_with_scattering_by_density_of_states_microvolt_per_K": {"600 K": -987, "900 K": -614}, "undoped_seebeck_coefficient_by_axis_microvolt_per_K": {"a": {"600 K": 38, "900 K": 128}, "c": {"600 K": -1098, "900 K": -751}}, "undoped_conductivity_over_relaxation_time_1e18_per_ohm_m_s": {"600 K": 8.1e-05, "900 K": 0.0069}, "undoped_conductivity_over_relaxation_time_by_axis_1e18_per_ohm_m_s": {"a": {"600 K": 6.5e-05, "900 K": 0.006}, "c": {"600 K": 0.00011, "900 K": 0.0087}}, "undoped_carriers_of_each_sign_per_cm3": {"600 K": 2200000000000000.0, "900 K": 2.1e+17}, "fermi_level_below_the_valence_band_top_eV": {"300 K": [-0.18, -0.12, -0.06, 0.01], "600 K": [-0.4, -0.28, -0.16, -0.03], "900 K": [-0.62, -0.45, -0.27, -0.07]}, "conductivity_mass_in_electron_masses": {"300 K": [3.4, 3.4, 3.4, 3.2], "600 K": [3.0, 3.0, 3.0, 3.0], "900 K": [2.9, 2.9, 2.9, 2.9]}, "seebeck_mass_in_electron_masses": {"300 K": [12, 12, 12, 10], "600 K": [7.1, 7.1, 7.0, 6.4], "900 K": [5.2, 5.2, 5.1, 4.8]}, "highest_power_factor_over_relaxation_time_1e10_W_per_m_K2_s": {"300 K": 39, "600 K": 52, "900 K": 60}, "doping_at_that_power_factor_per_cm3": {"300 K": 1e+21, "600 K": 1e+21, "900 K": 1e+21}, "seebeck_coefficient_at_that_power_factor_microvolt_per_K": {"300 K": 210, "600 K": 234, "900 K": 247}, "gap_of_these_bands_eV": 1.26}, "structure": {"cell": {"a": 2.864, "c": 11.775}, "sites": [["Ag", "1a", 0, 0, 0], ["Cu", "1d", "1/3", "2/3", 0.5], ["Al", "2i", "2/3", "1/3", 0.2606], ["O", "2g", 0, 0, 0.1794], ["O", "2h", "1/3", "2/3", 0.3421]], "relaxed_in": "r²SCAN", "starting_structure": "a calculated one from the Open Quantum Materials Database"}, "ground_state": {"method": "r²SCAN", "program": "dft", "energy_above_hull_meV_per_atom": 27, "magnetic_order": "none"}, "notes_on_the_results": {"notes": ["The undoped crystal's own electrons and holes change the coefficient by 10 μV/K or more up to 10¹⁸ per cm³ at 900 K, and the second set's often at heavier doping and lower temperature too. Those values hang on the gap, and on giving electrons and holes the same relaxation time. r²SCAN usually makes a gap too narrow. HSE06 gives these bands a gap of 2.34 eV.", "The bands have a gap of 1.26 eV, against a gap of 1.26 eV without spin–orbit coupling.", "Within 0.3 eV of their top, the valence bands have maxima at H (2 valleys). Valleys with a barrier of under 15 meV between them count as one. Where two bands cross, the interpolation can make the crossing look like a valley.", "The sums count the calculated bands' states within 1.2 eV of the band edges, with BoltzTraP2's limit on the Fermi function's argument (fd._FD_XMAX) set to 60. For the second set, our script finds the mean squared velocity at each energy in bins of 0.005 meV, on up to eight randomly shifted k-meshes.", "BoltzTraP2 interpolated the bands from 330 k-points that symmetry leaves distinct, and misses further points near the edges by about 1 meV. The crystal's lattice planes lie up to 11.8 Å apart, so each k-point near a band edge was put on a line of 16 across the zone, at right angles to those planes. As a check, the sums were repeated with lines of half as many, and with a Fourier series that is smoother from one line to the next, each time with other random shifts. That changes the given tables of Seebeck coefficients and conductivities by 1% or less, with a coefficient's size taken as at least 86 μV/K and at most 500.", "The undoped values hang on the gap, and the coefficient above all on the assumption that electrons and holes have the same relaxation time. At 600 K they hold only for a perfect crystal, since a real one's defects can outnumber so few carriers. At 300 K so few carriers cross the gap that they aren't given.", "The values without an axis are for grains of all orientations side by side. It can conduct under 5% as well along c as it does at best, so the coefficient there is of little use, and a few carriers of the other sign can set it.", "The highest power factor is sought among the dopings of 10¹⁷ to 10²¹ per cm³ that give the coefficient the carriers' own sign, and leave the Fermi level within 0.5 eV of the gap. At 300, 600 and 900 K it is still rising at one of those limits."]}, "run_times": {"this_property": ["r²SCAN+SOC single point with band energies, 2 runs (8 atoms, 128 k-points): 10 s (bands at 63 k-points) and 13 s (bands at 119 k-points) on 16 vCPUs (AMD EPYC).", "r²SCAN+SOC single point with band energies (8 atoms, 128 k-points, bands at 194 k-points): 52 s on 4 vCPUs (Intel Xeon).", "BoltzTraP2, band interpolation and Boltzmann transport, 3 runs (8 atoms, 10 bands): from 20 s (186 irreducible k-points) to 35 s (330 irreducible k-points) on 4 vCPUs (AMD EPYC), summing to 88 s.", "BoltzTraP2, band interpolation and search for valleys (8 atoms, 10 bands, 142 irreducible k-points): 3 s on 4 vCPUs (Intel Xeon).", "Together these used 16 vCPU-minutes."]}}